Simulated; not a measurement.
{"formula": "Ag2ZrF7", "space_group": "C2/c", "property": "magnetic ground state among collinear orders", "method": {"name": "r²SCAN", "program": "dft", "known_error": "On insulators without a U in our tests, it told rightly whether a magnet has a net moment or is an antiferromagnet in 124 of 135, missed measured ordered moments by 0.4 μB on average, and gave an order to 9 of 22 that really have none. Its competing phases and elements may have used any of our builds. Put on one zero, their energies agreed within 0.13 meV per atom in nine of ten, but about one magnetic run in fifty ended in another state."}, "notes": ["The moments are spins alone, and a site's is that within a sphere whose radius is about 0.4 of its atom's shortest bond.", "A label such as F1 counts that element's sites, in the structure's order."], "caution": "Some of these results are doubtful; see the notes after them.", "structure": {"cell": {"a": 11.917, "b": 6.282, "c": 7.421, "beta": 120.16}, "sites": [["Ag", "8f", 0.1642, -0.004, 0.228], ["Zr", "4e", 0, 0.5062, 0.25], ["F", "4e", 0, 0.8852, 0.25], ["F", "8f", 0.076, 0.3576, 0.0548], ["F", "8f", 0.1218, 0.2631, 0.4207], ["F", "8f", 0.1845, 0.3681, 0.8259]], "relaxed_in": "r²SCAN", "starting_structure": "a calculated one from the Alexandria database"}, "values": {"magnetic_order": "ferromagnetic", "kind_of_order_is_decided_in_this_method": false, "net_moment_μB_per_formula_unit": 1.0, "magnetisation_T": 0.097, "site_moments_μB": {"Ag": 0.32, "F1": 0.15, "F4": 0.05}, "list_of_orders": [{"order": "spins opposed in all of the other Ag–Ag pairs at 3.67 Å, none of the bridged Ag–Ag pairs at 3.67 Å, none of the Ag–Ag pairs at 4.09 Å and all at 4.66 Å", "energy_meV_per_magnetic_atom": -0.1}, {"order": "spins opposed in half of the other Ag–Ag pairs at 3.67 Å, none of the bridged Ag–Ag pairs at 3.67 Å, none of the Ag–Ag pairs at 4.09 Å and half at 4.66 Å", "energy_meV_per_magnetic_atom": 0.0}, {"order": "parallel spins", "energy_meV_per_magnetic_atom": 0}, {"order": "spins opposed in all of the other Ag–Ag pairs at 3.67 Å, all of the bridged Ag–Ag pairs at 3.67 Å, all of the Ag–Ag pairs at 4.09 Å and all at 4.66 Å", "energy_meV_per_magnetic_atom": 72}]}, "ground_state": {"method": "r²SCAN", "program": "dft", "energy_above_hull_meV_per_atom": 16}, "notes_on_the_results": {"notes": ["By their coarse meshes of k-points, the list's energies can be several meV off.", "In a separate calculation of its elastic constants at 0 K, a strain lowered the structure's energy, so it came out mechanically unstable. These values are for it undistorted.", "The magnetic order is undecided, since the lowest states are too close to rank with confidence. One of them has opposed spins and no net moment, and the values are for another. The pairs that F bridges at over 140° are Ag–F–Ag at 4.09 Å (142°).", "No state is clearly lower than this one, of those found from 14 collinear starts. The list's distances and energies, per Ag, are from rougher runs with fewer k-points, on the structure relaxed from parallel spins. With the full k-points, and relaxed only where that promised a gain, the best other state lies 0.1 meV per Ag lower. That is so slight that parallel spins are shown by convention. The gap depends on the order: in r²SCAN and on the same k-points, another state, with opposed spins and no net moment, has a gap that is 0.12 eV wider. In the rougher runs, an opposed order at +1.5 meV per Ag has a gap in r²SCAN that is 0.19 eV wider than parallel spins'. The list leaves out further states, from +0.4 up. In the list, the state at +72 is a metal.", "Without a U, the gap in r²SCAN of a compound with moments on an open d shell can be several times too narrow."]}}